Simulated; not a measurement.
{"formula": "NiRhZnGe", "space_group": "I-4m2", "property": "plasma frequency and Fermi velocity", "method": {"name": "r²SCAN", "program": "The DFT code and BoltzTraP2 26.3.1", "known_error": "In our tests on 28 metals, its plasma frequencies missed the measured ones by 13% in the median and were mostly too high, most of all in the magnets Fe and FeSn, at 1.7 and 2.6 times the measured."}, "notes": ["BoltzTraP2 interpolated the bands from 330 irreducible k-points. The sums over the Fermi surface are at 300 K, without spin–orbit coupling. The plasma frequency is Drude's, unscreened. All electrons are taken to have one mean free path λ, which isn't calculated. Correlations that make electrons heavier are left out."], "values": {"plasma_frequency_eV": 6.04, "rms_fermi_velocity_1e5_m_per_s": 7.08, "resistivity_times_mean_free_path_1e-16_ohm_m2": 10.4, "lowest_plasma_frequency_eV": 4.89, "highest_plasma_frequency_eV": 7.84, "resistivity_times_mean_free_path_along_best_axis_1e-16_ohm_m2": 6.34, "resistivity_times_mean_free_path_along_worst_axis_1e-16_ohm_m2": 15.2}, "structure": {"cell": {"a": 3.882, "c": 6.784}, "sites": [["Ni", "2a", 0, 0, 0], ["Rh", "2b", 0, 0, 0.5], ["Zn", "2c", 0, 0.5, 0.25], ["Ge", "2d", 0, 0.5, 0.75]], "relaxed_in": "r²SCAN", "starting_structure": "a calculated one from the Alexandria database"}, "ground_state": {"method": "r²SCAN", "program": "dft", "energy_above_hull_meV_per_atom": 93, "magnetic_order": "none"}, "notes_on_the_results": {"notes": ["The plasma frequency is 4.89 eV in the ab plane and 7.84 along c, with a root mean square of 6.04. On their own k-mesh, these sums have 0.36 states per eV and atom at the Fermi level.", "The resistivity times λ is 15.2 × 10⁻¹⁶ Ω m² in the ab plane and 6.34 along c, with a harmonic mean of 10.4."]}, "run_times": {"this_property": ["r²SCAN single point with band energies, 3 runs (4 atoms, 800 k-points): from 9 s (bands at 163 k-points) to 30 s (bands at 320 k-points) on 4 vCPUs, summing to 51 s.", "BoltzTraP2, band interpolation and Boltzmann transport, 2 runs (4 atoms, 4 bands): 9 s (163 irreducible k-points) and 9 s (330 irreducible k-points) on 4 vCPUs (Intel Xeon).", "Together these used 4.6 vCPU-minutes."]}}